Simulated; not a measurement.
{"step": "SiH4* → SiH3* + H*", "face": "ZrSi₂(021)", "about": "Part of a network of reactions for the thermal atomic layer deposition of ZrSi2 on itself. The slab was cut from the crystal at rev-vdW-DF2's lattice (a = 3.698, b = 14.789, c = 3.674 Å), and is 8.9 Å thick, with its lowest 56% of atoms held and Si outermost. In rev-vdW-DF2 it had the lowest surface energy, by only 2.8%, of 36 endings of 9 low-index faces that aren't polar, each in its smallest cell, at chemical potentials midway between those of the film's equilibria with its two neighbouring solids. In rev-vdW-DF2's tests of this slab with Cl, CO and an adatom, a finer k-mesh than the energies' moved an energy of adsorption by up to 0.02 eV (1.3%), a wider cell (where the site was the same) by 0.03 eV (2.3%), and more held layers by 0.10 eV (7.1%), where the percentages are of those energies' mean size. By rev-vdW-DF2's static energies this ending would take up more Si even at the film's Si-poor limit, so a lone fragment here binds to a face that would probably be partly covered.", "method": "Plane-wave PAW DFT in our DFT code. rev-vdW-DF2 made the structures and vibrations, from starts that learned potentials proposed, and r²SCAN+rVV10, optB88-vdW and RPBE are single points on those structures. optB88-vdW is close kin to rev-vdW-DF2, so their agreement shows little, and RPBE has no dispersion, so it binds large fragments too weakly. A star marks what is adsorbed. Each fragment is alone in its cell on a clean face, where a film that grows is crowded and rough. Energies are electronic, with no zero-point energy unless they say so. The slab is Zr18Si36, with its lowest 30 atoms held, in a cell of 0.92 nm² by 25 Å, with a dipole correction. Its k-mesh is 2×2 shifted for structures and 3×3 for energies, which are extrapolated from a Gaussian smearing of 0.2 eV. Each energy had a search for lower electronic states. rev-vdW-DF2's also tested for a magnet, and the other methods have spin only where it found one. Wavenumbers are with the slab held still, so by the reduced mass the stretch of a bond to one of its atoms is too low, by up to about half where that atom is much the lighter. Reactants and products are each at their lowest found, and apart, from runs that aren't among those timed here. For a metal complex that any cycle doses, a whole silane, H2, O2, O3 and N2O, that is only among the forms in which it lands from the gas. Free molecules and solids were relaxed in rev-vdW-DF2 too, in cells and meshes of their own, and each method has one cutoff for them and the slab. Atoms count as bonded within 1.22 times the sum of their covalent radii plus 0.1 Å, and hollows of different stacking aren't told apart.", "search": "The learned potential PET-MAD began 18 scans and 40 guesses with the bonds half made, and refined the lowest, which it also tried at 24 other places. Another learned potential climbed from 32 copies of the lowest tops. DFT tried 4 of the lowest paths, and a lower one may exist. Moves between sites and conformers are taken to be faster than the step. One calculator jumped between all these structures, which is the likely cause of any warning on its trajectory's energy.", "known_errors": ["Against 15 barriers of small molecules on Ru, Rh, Ir and NiAl, derived from measurements (three are those of functionals that match molecular beams, one of them RPBE), the mean absolute error was 0.41 eV (46% of the mean size) in rev-vdW-DF2, 0.50 (55%) in r²SCAN+rVV10, 0.35 (39%) in optB88-vdW and 0.16 (18%) in RPBE. On average rev-vdW-DF2 put the 7 from the gas 0.56 eV (77%) too low, the 5 splittings on the surface 0.29 eV (31%) too low and the 3 recombinations 0.28 eV (22%) too high. In rev-vdW-DF2, 29 differences between them of over 0.2 eV (0.87 on average) were 58% off, and 86% had the right sign. So rev-vdW-DF2 missed our pass mark (0.2 eV and 25%, with differences under 50% off and 85% right in sign). RPBE met it. Trends between faces are barely tested. No measured case had a halogen, a precursor or a large ligand, or was on Mo or a silicide.", "A random 162 steps were searched again on PET-MAD alone, about three times as hard and from another seed. In rev-vdW-DF2 its top was over 0.1 eV lower (about 14% of a typical barrier) in 24, and that much higher in 11. Only 10 of the lower ones were converged saddles that lead to the products, and those were at most 0.5 eV lower.", "As a test of the program alone, VASP made r²SCAN+rVV10 single points on the same structures for 1099 steps of smaller fragments without spin. Its barriers differed from our DFT code's by a mean 0.004 eV (0.6% of their mean size), and by at most 0.03."], "outcome": "The top is a saddle that was converged on DFT's forces, with a negative curvature along its mode. DFT relaxations from its two sides gave the structures before and after it. Those could stop at 0.05 eV/Å, so either may be a shelf and no true minimum. It's the highest point of a path of several stages, not all of which DFT followed. The reactants are still whole on both sides of this saddle, so it only changes how they're bound. A further search went on from there towards the products, and its top lies 0.15 eV lower in rev-vdW-DF2.", "top_above_the_reactants_eV": {"rev-vdW-DF2": 0.17, "r²SCAN+rVV10": 0.19, "optB88-vdW": 0.22, "RPBE": 0.27, "range": "0.10 eV, 47% of their mean size (0.05 eV without RPBE)"}, "top_above_the_free_molecule_eV": {"rev-vdW-DF2": -0.18, "r²SCAN+rVV10": -0.16, "optB88-vdW": -0.14, "RPBE": 0.41, "range": "0.59 eV, 265% of their mean size (0.04 eV without RPBE)", "signs": "differ, but only by RPBE's"}, "reaction_energy_eV": {"rev-vdW-DF2": -1.35, "r²SCAN+rVV10": -1.55, "optB88-vdW": -1.26, "RPBE": -1.23, "range": "0.32 eV, 24% of their mean size (0.29 eV without RPBE)", "signs": "agree"}, "rates": {"about": "By transition-state theory, at kT/h over the highest in free energy of the top and the two sides, with no tunnelling, diffusion or count of equivalent paths. Where two fragments meet, a constant is per site, and is to be multiplied by both coverages. The adsorbate's atoms vibrate harmonically on a rigid slab, with imaginary modes and those under 50 cm⁻¹ raised to that, which understates the entropy of what is loosely bound.", "°C": [200, 300, 400], "forward": {"rev-vdW-DF2_zero_point_change_to_the_top_eV": -0.02, "rev-vdW-DF2_prefactor_over_the_top_at_300_°C_per_s": "6.9e+11", "log10_rate_constant_per_s": {"rev-vdW-DF2": [10.3, 10.5, 10.7], "r²SCAN+rVV10": [10.1, 10.4, 10.6], "optB88-vdW": [9.7, 10.1, 10.3], "RPBE": [9.3, 9.7, 10.0], "range": [1.0, 0.8, 0.7], "range_without_RPBE": [0.6, 0.4, 0.4]}}, "backward": {"rev-vdW-DF2_zero_point_change_to_the_top_eV": 0.0, "rev-vdW-DF2_prefactor_over_the_top_at_300_°C_per_s": "8.3e+12", "log10_rate_constant_per_s": {"rev-vdW-DF2": [-3.3, -0.4, 1.6], "r²SCAN+rVV10": [-5.6, -2.3, -0.1], "optB88-vdW": [-2.9, -0.1, 1.8], "RPBE": [-3.0, -0.2, 1.8], "range": [2.7, 2.2, 1.9], "range_without_RPBE": [2.7, 2.2, 1.9]}}, "from_the_gas": {"about": "Of an ideal gas that is trapped at every collision, and then either leaves or takes this step, on 15 sites a nm².", "collisions_per_site_and_s_at_10_Pa": [14000.0, 13000.0, 12000.0], "log10_chance_per_collision": {"rev-vdW-DF2": [-1.4, -1.6, -1.7], "r²SCAN+rVV10": [-1.5, -1.7, -1.8], "optB88-vdW": [-1.7, -1.9, -1.9], "RPBE": [-7.6, -6.7, -6.1], "range": [6.2, 5.1, 4.4], "range_without_RPBE": [0.3, 0.3, 0.2]}}}, "in_rev-vdW-DF2": {"apart": {"SiH4*": "Si to 1 Zr; H to 1 Zr", "H*": "H to 1 Si and 1 Zr", "SiH3*": "Si to 1 Si and 1 Zr; H to 1 Zr"}, "along_the_path": {"before": {"eV_against_the_top_on_the_structures_mesh": -0.17, "parting_Si1–H4_Å": 1.52, "bonded": "Si to 1 Zr; H to 1 Zr"}, "top": {"eV_against_the_top_on_the_structures_mesh": 0.0, "parting_Si1–H4_Å": 1.54, "bonded": "Si to 1 Zr; H to 1 Zr"}, "after": {"eV_against_the_top_on_the_structures_mesh": -0.22, "parting_Si1–H4_Å": 1.64, "bonded": "Si to 1 Si and 2 Zr; H to 1 Zr (×2)"}}, "at_the_top": {"bonds_to_the_slab_Å": {"Si1–Zr(s)": [3.19], "H4–Zr(s)": [2.15]}, "own_bonds_Å": {"Si1–H2": 1.53, "Si1–H3": 1.49, "Si1–H4": 1.54, "Si1–H5": 1.5}, "bader_charge_e": -0.13, "bader_charges_e": {"Si1": 2.52, "H2": -0.67, "H3": -0.64, "H4": -0.69, "H5": -0.64}, "work_function_eV": {"clean": 4.95, "with_it": 4.57}, "d_band_centre_of_the_bonded_atoms_when_clean_eV": 1.3, "largest_move_of_a_slab_atom_Å": 0.15, "wavenumbers_cm-1": "79i 81 115 291 402 467 690 797 854 916 1026 1809 1874 2118 2150", "structure_Å": "Si1 0.00 0.00 1.81; H2 1.05 0.74 0.99; H3 -0.74 0.98 2.66; H4 -1.07 -0.87 1.14; H5 0.77 -0.97 2.65; Zr(s) -1.20 -0.90 -1.00"}}, "notes": ["SiH4* is taken as it lands from the gas, with no full bond from its Si to the slab. A form with one may be much lower, and may be the one in which it lands on another face.", "In RPBE the reactant lies above the free molecule at this structure, so that method's rates here mean little."], "run_times": ["a search for a fragment's poses with the learned potential PET-MAD (59 atoms): 126 s on 16 vCPUs (Intel Xeon).", "a search for a step's saddles with the learned potential PET-MAD, 2 runs (59 atoms): 585 to 1,076 s each on 16 vCPUs (AMD EPYC, Intel Xeon).", "rev-vdW-DF2 search for a saddle and its ends in our DFT code, with the learned potential PET-MAD choosing the steps, 3 runs (59 atoms): 182 to 808 s each on 16 vCPUs (AMD EPYC, Intel Xeon).", "rev-vdW-DF2 relaxation of a slab in our DFT code (54 atoms): 18 s on 16 vCPUs (AMD EPYC).", "rev-vdW-DF2 single point on a slab in our DFT code, with a search for lower electronic states, 3 runs (54 to 59 atoms): 11 to 118 s each on 16 vCPUs (AMD EPYC).", "r²SCAN+rVV10 single point on a slab in our DFT code, with a search for lower electronic states, 2 runs (54 to 59 atoms): 105 s each on 16 vCPUs (AMD EPYC, Intel Xeon).", "optB88-vdW single point on a slab in our DFT code, with a search for lower electronic states, 2 runs (54 to 59 atoms): 23 to 50 s each on 16 vCPUs (AMD EPYC, Intel Xeon).", "RPBE single point on a slab in our DFT code, with a search for lower electronic states, 2 runs (54 to 59 atoms): 16 to 30 s each on 16 vCPUs (AMD EPYC, Intel Xeon).", "searches for saddles and their ends with a learned potential, and not DFT (59 atoms): 22 s on one shared H100.", "rev-vdW-DF2 force constants of an adsorbate by finite differences in our DFT code (59 atoms): 153 s on 16 vCPUs (AMD EPYC)."]}